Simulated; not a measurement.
{"formula": "Y5GeSe4", "space_group": "I4/m", "property": "orbital make-up of the electronic states", "method": {"name": "r²SCAN, with Löwdin's projections of the states", "program": "our DFT code", "known_error": "In our tests on 61 crystals, our DFT code and VASP agreed within 0.05 eV on a centre and 1 point on a share nine times in ten, but another choice of orbitals often changes a share by 10 to 60% of itself, and typically moves a centre by 0.1 eV, or by 0.3 for an early metal's d and 0.7 for a metal's p."}, "notes": ["Our DFT code projects the states on free atoms' orbitals, made orthogonal by Löwdin's method, and our own script averages over energy, so counts and shares are approximate.", "A shell's centre is the mean energy of the middle 80% of its filled states, over all its element's atoms, and its marks are the means around their 10% and 90% points. Its count includes its share of the bonds, so a formally empty shell has one too.", "Energies are from the Fermi level, and states are counted down to −17 eV. A shell may have gaps between its marks, so its centre is a mean and needn't be a level. Weight in a distant band can pull a mark far out, and the centre too.", "Densities of states are of both spins, and are converged to about 5%, except beside narrow peaks and in dips. Those at the Fermi level are averaged over about 0.1 eV, so beside a steep edge they take in its tail.", "The rest of the states lies in shells that aren't named, such as most elements' outer s, or in no orbital, as between the atoms. Most metals' empty p shells aren't projected on, so their neighbours' counts and shares take in part of that weight.", "The d shell of Y is wide enough to take in part of the neighbours' states, so its weight in the filled states and at the Fermi level can be too high.", "These states are calculated without spin–orbit coupling, which would split Se 4p."], "structure": {"cell": {"a": 9.171, "c": 5.784}, "sites": [["Y", "2a", 0, 0, 0], ["Y", "8h", 0.2096, 0.4022, 0], ["Ge", "2b", 0, 0, 0.5], ["Se", "8h", 0.0975, 0.6973, 0]], "relaxed_in": "r²SCAN", "starting_structure": "a calculated one from the Alexandria database"}, "values": {"filled_shells": {"Y 4d": {"electrons_per_atom": 2.1, "centre_eV": null, "lower_mark_eV": null, "upper_mark_eV": -0.4}, "Ge 4s": {"electrons_per_atom": 1.3, "centre_eV": -8.85, "lower_mark_eV": -9.0, "upper_mark_eV": -7.7}, "Ge 4p": {"electrons_per_atom": 3.3, "centre_eV": -2.31, "lower_mark_eV": -3.7, "upper_mark_eV": -1.8}, "Se 4p": {"electrons_per_atom": 4.6, "centre_eV": -5.09, "lower_mark_eV": -6.1, "upper_mark_eV": -4.1}}, "states_at_the_fermi_level_per_eV_per_atom": 0.39, "mean_states_per_eV_per_atom_in_ranges_from_the_fermi_level": {"−1.5 to 0 eV": 0.2, "−0.3 to 0 eV": 0.34, "0 to 0.3 eV": 0.45, "0 to 1.5 eV": 0.6}, "shares_at_the_fermi_level_percent": {"Y 4d": 83, "Se 4p": 7, "Ge 4p": 3, "the rest": 6}, "states_at_the_fermi_level_per_eV_per_atom_of_its_element": {"Y 4d": 0.65, "Ge 4s": 0.005, "Ge 4p": 0.13, "Se 4p": 0.07}}, "ground_state": {"method": "r²SCAN", "program": "our DFT code", "energy_above_hull_meV_per_atom": 0, "magnetic_order": "none"}, "notes_on_the_results": {"notes": ["Part of Y 4d lies far down, among the s bands, which pull its lower mark down to −10.0 eV, and can pull its centre too, which comes out at −3.67 eV, so neither is given as a value.", "Within 1.5 eV of the Fermi level the density of states, per eV and atom and averaged over about 0.1 eV, is highest (0.90) at the upper end of that range. Within 1.5 eV of the Fermi level it is lowest (0.044) at the lower end of that range."]}, "run_times": {"this_property": ["Our DFT code, r²SCAN single point with density of states (10 atoms, 7×7×7 k-mesh, 14×14×14 k-mesh for the density of states): 36 s on 16 vCPUs (AMD EPYC)."]}}